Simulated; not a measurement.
{"formula": "BiSb2Te3", "space_group": "P-3m1", "property": "surface energy and work function", "of": {"face": "(0 0 0 1)", "termination": "Te, with Bi at 1.74 Å beneath it as cut"}, "method": {"name": "r²SCAN+rVV10 on a slab", "program": "dft", "known_error": "In our r²SCAN tests, work functions were 0.2 eV too low on average and up to 0.7 (37 faces of 16 crystals), and five elements' mean surface energies within 21% of measurement; compounds' are untested."}, "notes": ["The surface stress is rough: in our test on one face of a metal, it went from 0.8 to 1.9 N/m with the mesh and the thickness.", "Layers, chains or molecules can stay where the learned potential left them, with forces under the limit, so the outer atoms' moves are unsure.", "The cut breaks no bond between nearest neighbours.", "The slab is bare and stoichiometric. A learned potential (PET-OMat) chose its cut and starting positions, from which r²SCAN+rVV10 relaxed it. A reconstruction may have been missed, and no other thickness was tried.", "The values leave out spin–orbit coupling."], "caution": "The crystal's structure or ground state is in some doubt; see the notes after the results.", "structure": {"cell": {"a": 4.34, "c": 24.476}, "sites": [["Bi", "2c", 0, 0, 0.1322], ["Sb", "2d", "1/3", "2/3", 0.2963], ["Sb", "2d", "1/3", "2/3", 0.5309], ["Te", "2c", 0, 0, 0.3647], ["Te", "2d", "1/3", "2/3", 0.061], ["Te", "2d", "1/3", "2/3", 0.7833]], "relaxed_in": "r²SCAN+rVV10", "starting_structure": "a calculated one from the Open Quantum Materials Database", "slab": {"atoms": 12, "thickness_A": 24.5, "surface_cell": {"a": 4.34, "b": 4.34, "gamma": 120.0}}}, "values": {"surface_energy_J_per_m2": 0.16, "cleavage_energy_meV_per_A2": 19.8, "work_function_eV": 4.55, "tensile_surface_stress_averaged_over_directions_N_per_m": 0.2, "outer_atoms_move_out_from_slab_middle_A": {"Te": 0.0}}, "ground_state": {"method": "r²SCAN+rVV10", "program": "dft", "energy_above_hull_meV_per_atom": 7, "magnetic_order": "none"}, "notes_on_the_results": {"notes": ["The remaining notes are on the crystal's structure and ground state.", "The ground state's bands, in r²SCAN+rVV10, touch or overlap only slightly, and that functional can close a real gap.", "Spin–orbit coupling takes the ground state's density of states at the Fermi level from 0.01 to 0.07 per eV per atom."]}, "run_times": {"this_property": ["The learned potential PET-OMat, first guess at the structure, which DFT may not use (12 atoms): 9 s on 4 vCPUs (Intel Xeon).", "The learned potential PET-OMat, screening and relaxations of candidate slabs (at most 128 atoms, 14 faces): 3.7 min on 16 vCPUs (AMD EPYC).", "r²SCAN+rVV10 relaxation in a fixed cell (12 atoms, 81 k-points, cell with vacuum, 5 steps): 11 s on 16 vCPUs (AMD EPYC).", "r²SCAN+rVV10 single point (12 atoms, 169 k-points, cell with vacuum): 10 s on 16 vCPUs (AMD EPYC).", "r²SCAN+rVV10 single point (12 atoms, 507 k-points): 45 s on 4 vCPUs (Intel Xeon Platinum 8488C).", "Together these used 68 vCPU-minutes."]}}